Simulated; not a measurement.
{"formula": "Al2O3", "space_group": "Pbcn", "property": "Seebeck coefficient against doping and temperature", "of": {"carriers": "electrons"}, "method": {"name": "Boltzmann equation at a constant relaxation time, on r²SCAN's bands with spin–orbit coupling", "program": "The DFT code and BoltzTraP2 26.3.1", "known_error": "In our only tests with gaps over 1 eV in r²SCAN, on three oxides and TiCoSb, whose gaps reach 2.2 eV, it fell short of all 14 measured coefficients, typically by a third."}, "notes": ["BoltzTraP2 interpolated the bands from 124 k-points that symmetry leaves distinct, and misses further points near the edges by about 3 meV.", "Each mass is that of one parabolic band with as many electrons and the same conductivity or Seebeck coefficient.", "The values without an axis are for grains of all orientations side by side.", "While one sign of carrier conducts, the coefficient depends on how the relaxation time changes with energy, and not on its length. The second set of values has scattering in proportion to the density of states, which in doped crystals missed measurements by more, nearly always falling short, and sometimes had the wrong sign.", "The highest power factor is sought among the dopings of 10¹⁷ to 10²¹ per cm³ that give the coefficient the carriers' own sign, and leave the Fermi level within 0.5 eV of the gap.", "Doping only moves the Fermi level in the static crystal's bands, which is crude at 10²¹ per cm³. Phonon drag and polarons are left out, and whether the crystal can be so doped or so heated isn't calculated.", "The remaining notes are on the crystal's structure and ground state.", "The gap in r²SCAN is typically 20 to 30% too narrow, by our tests."], "caution": "Some of these results are doubtful; see the notes after them.", "structure": {"cell": {"a": 7.018, "b": 4.798, "c": 4.939}, "sites": [["Al", "8d", 0.1093, 0.2479, 0.031], ["O", "4c", 0, 0.9501, 0.25], ["O", "8d", 0.1541, 0.393, 0.3981]], "relaxed_in": "r²SCAN", "starting_structure": "a calculated one from the Materials Project"}, "values": {"net_doping_per_cm3": [1e+18, 1e+19, 1e+20, 1e+21], "seebeck_coefficient_microvolt_per_K": {"300 K": [-370, -182, -53, null], "600 K": [-459, -265, -101, null], "900 K": [-513, -317, -139, null]}, "seebeck_coefficient_with_scattering_by_density_of_states_microvolt_per_K": {"300 K": [-321, -142, -33, null], "600 K": [-411, -220, -68, null], "900 K": [-463, -268, -99, null]}, "seebeck_coefficient_by_axis_microvolt_per_K": {"a": {"300 K": [-370, -182, -53, null], "600 K": [-459, -265, -101, null], "900 K": [-513, -316, -139, null]}, "b": {"300 K": [-370, -182, -53, null], "600 K": [-459, -265, -100, null], "900 K": [-513, -317, -139, null]}, "c": {"300 K": [-370, -182, -53, null], "600 K": [-459, -265, -101, null], "900 K": [-513, -317, -139, null]}}, "conductivity_over_relaxation_time_1e18_per_ohm_m_s": {"300 K": [0.073, 0.72, 6.9, null], "600 K": [0.071, 0.71, 6.8, null], "900 K": [0.069, 0.69, 6.7, null]}, "conductivity_over_relaxation_time_by_axis_1e18_per_ohm_m_s": {"a": {"300 K": [0.072, 0.72, 6.8, null], "600 K": [0.071, 0.7, 6.7, null], "900 K": [0.069, 0.69, 6.6, null]}, "b": {"300 K": [0.072, 0.72, 6.9, null], "600 K": [0.071, 0.7, 6.8, null], "900 K": [0.069, 0.69, 6.7, null]}, "c": {"300 K": [0.074, 0.73, 7.0, null], "600 K": [0.072, 0.72, 6.9, null], "900 K": [0.07, 0.7, 6.8, null]}}, "fermi_level_above_the_conduction_band_bottom_eV": {"300 K": [-0.04, 0.03, 0.2, null], "600 K": [-0.15, -0.02, 0.19, null], "900 K": [-0.27, -0.08, 0.17, null]}, "conductivity_mass_in_electron_masses": {"300 K": [0.39, 0.39, 0.41, null], "600 K": [0.4, 0.4, 0.41, null], "900 K": [0.41, 0.41, 0.42, null]}, "seebeck_mass_in_electron_masses": {"300 K": [0.38, 0.38, 0.39, null], "600 K": [0.38, 0.38, 0.39, null], "900 K": [0.39, 0.39, 0.39, null]}, "highest_power_factor_over_relaxation_time_1e10_W_per_m_K2_s": {"300 K": 2.6, "600 K": 7.1, "900 K": 13}, "doping_at_that_power_factor_per_cm3": {"300 K": 2e+19, "600 K": 6e+19, "900 K": 1e+20}, "seebeck_coefficient_at_that_power_factor_microvolt_per_K": {"300 K": -129, "600 K": -133, "900 K": -134}, "gap_of_these_bands_eV": 6.56}, "ground_state": {"method": "r²SCAN", "program": "dft", "energy_above_hull_meV_per_atom": 101, "magnetic_order": "none"}, "notes_on_the_results": {"notes": ["The bands have a gap of 6.56 eV, against a gap of 6.57 eV without spin–orbit coupling.", "Within 0.3 eV of their bottom, the conduction bands have minima at Γ (one valley).", "A null Seebeck coefficient at one doping is where the Fermi level would lie over 0.5 eV beyond the gap, which wasn't calculated.", "The remaining notes are on the crystal's structure and ground state.", "The crystal lies 101 meV per atom above another structure of this formula, a measured one (COD 2300448) in space group R-3c."]}, "run_times": {"this_property": ["r²SCAN+SOC single point with band energies, 3 runs (20 atoms, 72 k-points): from 44 s (bands at 65 k-points) to 76 s (bands at 54 k-points) on 16 vCPUs (AMD EPYC), summing to 2.8 min.", "BoltzTraP2, band interpolation and Boltzmann transport (20 atoms, 12 bands, 124 irreducible k-points): 4 s on 4 vCPUs (AMD EPYC).", "BoltzTraP2, band interpolation and search for valleys (20 atoms, 12 bands, 124 irreducible k-points): 2 s on 4 vCPUs (AMD EPYC).", "Together these used 45 vCPU-minutes."]}}